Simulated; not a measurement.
{"formula": "CsScSnF6", "space_group": "P3", "property": "Bader charges", "method": {"name": "r²SCAN, with Bader's analysis of the density", "program": "our DFT code", "known_error": "In our tests on over 100 crystals, our DFT code's and VASP's mean charges of an element differed by 0.01 e in the median, and by about 0.3 e at most, in perchlorates, where our DFT code's match a calculation with all the electrons."}, "notes": ["A Bader charge is not an oxidation state: in a salt it's usually smaller, and in an alloy it also counts how the atoms share the space.", "Our own script averages the atoms' charges, and gives any maximum of the density on a bond between two like atoms of a non-metal or metalloid to those atoms.", "The values leave out spin–orbit coupling.", "The remaining notes are on the crystal's structure and ground state.", "The gap of a halide in r²SCAN is typically 25 to 35% too narrow, by our tests."], "structure": {"cell": {"a": 5.971, "c": 5.796}, "sites": [["Cs", "1a", 0, 0, 0], ["Sc", "1b", "1/3", "2/3", 0.4314], ["Sn", "1c", "2/3", "1/3", 0.4813], ["F", "3d", -0.0115, 0.4587, 0.2391], ["F", "3d", 0.112, 0.7604, 0.6046]], "relaxed_in": "r²SCAN", "starting_structure": "a calculated one from the Alexandria database"}, "values": {"mean_charges_e": {"Cs": 0.94, "Sc": 2.22, "Sn": 1.62, "F": -0.8}, "mean_basin_volumes_Å3": {"Cs": 36.9, "Sc": 8.3, "Sn": 23.7, "F": 16.7}}, "ground_state": {"method": "r²SCAN", "program": "our DFT code", "energy_above_hull_meV_per_atom": 68, "magnetic_order": "none"}, "notes_on_the_results": {"notes": ["The basins leave out 5% of the cell, where the density is under 0.001 electrons per bohr³."]}, "run_times": {"this_property": ["Our DFT code, r²SCAN single point with Bader charges (9 atoms, 300 k-points): 24 s on 4 vCPUs (Intel Xeon)."]}}